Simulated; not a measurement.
{"formula": "MnAlW2O8", "space_group": "P-1", "property": "electric field gradients and quadrupole couplings", "method": {"name": "r²SCAN+U (U = 1.7 eV on Mn and 3 eV on W)", "program": "dft", "known_error": "In our tests on 74 crystals, none a known magnet or with a U, 83 quadrupole couplings lay typically 10% from the measured ones, but small ones can be far off, and in four salts with nearly degenerate d orbitals Fe's Mössbauer splittings were mostly 1.6 to 3 times too large."}, "notes": ["The gradients are for atoms at rest. Vzz is the tensor's principal value of largest size. A coupling is the size of eQVzz/h, for the isotope's tabulated quadrupole moment Q (Stone, IAEA, INDC(NDS)-0833, 2021). A site's number counts its element's sites in the structure's order.", "Spin–orbit coupling is left out, which can move the gradients at and beside W. In our tests it moved some heavy elements' by next to nothing, and Bi's in Bi₂Se₃ by over half.", "We haven't compared a gradient at W1 and W2 with measurement, so the known error doesn't cover it.", "The gradients are those of the magnetic state, whose order, uneven filling of the orbitals or slight distortion can give a site a gradient or an asymmetry that the structure's symmetry forbids. Where it makes a site's atoms differ, the largest is given. An NQR line leaves out the hyperfine field of that order, which would split it.", "The remaining notes are on the crystal's structure and ground state.", "The gap in r²SCAN+U may be too narrow, but a U on Mo or W can also open a gap in a crystal that is really a metal.", "The magnetic orders were compared without spin–orbit coupling, which is strong on W, and can change which is lowest.", "r²SCAN+U can choose the wrong magnetic order, or give one to a crystal that really has none."], "caution": "Some of these results are doubtful; see the notes after them.", "structure": {"cell": {"a": 5.015, "b": 5.603, "c": 9.17, "alpha": 90.35, "beta": 88.59, "gamma": 88.92}, "sites": [["Mn", "2i", 0.2447, 0.1538, 0.2592], ["Al", "2i", 0.2533, 0.1626, 0.7402], ["W", "2i", 0.2444, 0.6766, -0.0028], ["W", "2i", 0.2449, 0.6621, 0.496], ["O", "2i", 0.0594, 0.3853, 0.1095], ["O", "2i", 0.0667, 0.8546, 0.1355], ["O", "2i", 0.0811, 0.3818, 0.6227], ["O", "2i", 0.1275, 0.8918, 0.6312], ["O", "2i", 0.3797, 0.8981, 0.8767], ["O", "2i", 0.4141, 0.3871, 0.3945], ["O", "2i", 0.4268, 0.3861, 0.8915], ["O", "2i", 0.4266, 0.8609, 0.3548]], "relaxed_in": "r²SCAN+U (U = 1.7 eV on Mn and 3 eV on W)", "starting_structure": "a calculated one from the Materials Project"}, "values": {"sites": {"Mn": {"Vzz_1e21_V_per_m2": 3.71, "asymmetry": 0.22, "isotope": "55Mn", "quadrupole_coupling_size_MHz": 29.6, "highest_NQR_line_MHz": 8.8}, "Al": {"Vzz_1e21_V_per_m2": -2.06, "asymmetry": 0.79, "Vzz_axis": "towards a neighbouring O", "isotope": "27Al", "quadrupole_coupling_size_MHz": 7.3, "highest_NQR_line_MHz": 2.0}, "W1": {"Vzz_1e21_V_per_m2": 15.2, "asymmetry": 0.4}, "W2": {"Vzz_1e21_V_per_m2": 3.13, "asymmetry": 0.88}, "O1": {"Vzz_1e21_V_per_m2": -4.32, "asymmetry": 0.42, "isotope": "17O", "quadrupole_coupling_size_MHz": 2.67, "highest_NQR_line_MHz": 0.777}, "O2": {"Vzz_1e21_V_per_m2": -3.04, "asymmetry": 0.7, "isotope": "17O", "quadrupole_coupling_size_MHz": 1.88, "highest_NQR_line_MHz": 0.523}, "O3": {"Vzz_1e21_V_per_m2": -4.35, "asymmetry": 0.55, "isotope": "17O", "quadrupole_coupling_size_MHz": 2.69, "highest_NQR_line_MHz": 0.767}, "O4": {"Vzz_1e21_V_per_m2": -2.91, "asymmetry": 0.32, "isotope": "17O", "quadrupole_coupling_size_MHz": 1.8, "highest_NQR_line_MHz": 0.529}, "O5": {"Vzz_1e21_V_per_m2": -1.95, "asymmetry": 0.58, "isotope": "17O", "quadrupole_coupling_size_MHz": 1.21, "highest_NQR_line_MHz": 0.342}, "O6": {"Vzz_1e21_V_per_m2": -5.41, "asymmetry": 0.4, "isotope": "17O", "quadrupole_coupling_size_MHz": 3.35, "highest_NQR_line_MHz": 0.975}, "O7": {"Vzz_1e21_V_per_m2": -4.79, "asymmetry": 0.34, "isotope": "17O", "quadrupole_coupling_size_MHz": 2.97, "highest_NQR_line_MHz": 0.87}, "O8": {"Vzz_1e21_V_per_m2": -5.25, "asymmetry": 0.92, "isotope": "17O", "quadrupole_coupling_size_MHz": 3.25, "highest_NQR_line_MHz": 0.871}}}, "ground_state": {"method": "r²SCAN+U", "program": "dft", "energy_above_hull_meV_per_atom": 72, "magnetic_order": "antiferromagnetic"}, "notes_on_the_results": {"notes": ["By Löwdin's projections, Al's p orbital along the axis of Vzz holds 0.44 electrons, and the two across it 0.43 each on average. These counts move charge from anions to cations, so they compare only between sites with like neighbours, and to about 0.03 electron. In our tests an imbalance of under 0.2 electron followed the gradient poorly.", "Where the asymmetry is near 1, Vzz's sign and axis say little.", "The remaining notes are on the crystal's structure and ground state.", "The electrons with a U may settle in several states, and this is the lowest that a search found in this cell.", "A U works against bonds between atoms of Mo or W, and favours moments in their place. In this crystal, atoms of Mo or W have moments, and their polyhedra share edges or faces. Not all such neighbours really bond. But if these do, their moments, their couplings and the gap may be false, and a form with shorter bonds may be more stable. An oxide may also seem much more stable than it is: of 36 with such moments, the U lowered the energy above the hull in 28, and by over 100 meV per atom in 11."]}, "run_times": {"this_property": ["r²SCAN+U single point with electric field gradients (48 atoms, 80 k-points, spin-polarised): 2.5 min on 16 vCPUs (AMD EPYC).", "r²SCAN+U single point (48 atoms, 80 k-points, spin-polarised): 3.3 min on 16 vCPUs (AMD EPYC).", "Together these used 92 vCPU-minutes."]}}